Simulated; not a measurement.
{"formula": "NaNd(SO4)2·H2O", "space_group": "P3_121", "property": "lattice thermal conductivity", "of": {"temperature_K": 300}, "method": {"name": "harmonic phonons by finite displacements in r²SCAN", "program": "Our DFT code for the forces and phonopy 4.13 for the interpolation, with our own scripts for the force constants and sums", "known_error": "In our tests of r²SCAN, 11 of 136 crystals with a measured structure had an imaginary mode, and in 7 crystals whose lowest mode was at 20i to 73i cm⁻¹, VASP's lay within 9 cm⁻¹ of it."}, "notes": ["Our tests of these vibrations against measurement had no crystal with a partly filled 4f shell in the core.", "The remaining notes are on the crystal's structure and ground state.", "Nd is calculated as trivalent, with its 4f electrons held in the core, so their moment and levels are left out. Its PAW file is pslibrary's, regenerated with an added f projector that was set by agreement with VASP.", "The gap in r²SCAN is usually too narrow, but the 4f levels that are left out, above all Pr's and Tb's, can really lie inside a wide gap, and make the real one narrower still."], "caution": "Some of these results are doubtful; see the notes after them.", "structure": {"cell": {"a": 6.985, "c": 12.846}, "sites": [["Na", "3a", 0.4738, 0, "1/3"], ["Nd", "3b", 0.4356, 0, "5/6"], ["H", "6c", 0.0532, 0.9516, 0.5361], ["S", "6c", 0.0125, 0.4553, 0.4107], ["O", "3b", 0.081, 0, "5/6"], ["O", "6c", 0.1209, 0.6195, 0.8476], ["O", "6c", 0.1304, 0.391, 0.989], ["O", "6c", 0.1336, 0.6429, 0.338], ["O", "6c", 0.1653, 0.4093, 0.4708]], "relaxed_in": "r²SCAN", "starting_structure": "a measured one from the Crystallography Open Database"}, "values": {"conductivity_W_per_m_K": null}, "ground_state": {"method": "r²SCAN", "program": "our DFT code", "energy_above_hull_meV_per_atom": 0, "magnetic_order_without_4f_moments": "none"}, "notes_on_the_results": {"notes": ["No conductivity was calculated, since the Boltzmann equation needs every phonon to be real.", "There are imaginary modes at 4 of the 4 wavevectors that were calculated. The lowest calculated mode is 156i cm⁻¹ at Γ. It has 49% of its kinetic energy on H and 47% on O. H moves furthest. So the crystal would distort at 0 K, unless zero-point motion prevents it. Heat can make such a structure stable, which harmonic phonons can't show."]}, "run_times": {"this_property": ["Our DFT code, r²SCAN single point (45 atoms, 24 k-points): 47 s on 4 vCPUs (AMD EPYC).", "Our DFT code, r²SCAN single point, 209 runs: from 15 s (45 atoms, 24 k-points) to 57 s (90 atoms, 12 k-points) on 16 vCPUs (AMD EPYC), summing to 1.9 h.", "Our DFT code, r²SCAN DFPT permittivity and Born charges with their ground state (45 atoms, 36 k-points): 6.1 min on 16 vCPUs (AMD EPYC).", "phonopy, phonon spectrum and thermal properties from given force constants (45 atoms): 16 s on 4 vCPUs (AMD EPYC).", "phonopy, phonon density of states from given force constants (45 atoms): 6 s on 4 vCPUs (AMD EPYC).", "Together these used 31 vCPU-hours."]}}